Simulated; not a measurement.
{"formula": "Sr2Ag2NpS5", "space_group": "C2/m", "property": "Bader charges", "method": {"name": "r²SCAN, with Bader's analysis of the density", "program": "our DFT code", "known_error": "In our tests on over 100 crystals, our DFT code's and VASP's mean charges of an element differed by 0.01 e in the median, and by about 0.3 e at most, in perchlorates, where our DFT code's match a calculation with all the electrons."}, "notes": ["Sites are numbered by element in the order of the structure's list, and are given only where an element's atoms differ by 0.05 e or more.", "A Bader charge is not an oxidation state: in a salt it's usually smaller, and in an alloy it also counts how the atoms share the space.", "Our own script averages the atoms' charges, and gives any maximum of the density on a bond between two like atoms of a non-metal or metalloid to those atoms.", "The values leave out spin–orbit coupling.", "The remaining notes are on the crystal's structure and ground state.", "A partly filled 5f shell has several states in r²SCAN, and a calculation can end in one that is up to 0.1 eV per atom above the lowest, with another gap and another ranking of the magnetic orders.", "The ground state's moments on neptunium are the spins alone, without the orbital moments that spin–orbit coupling brings. The real moments on neptunium, and their order, may be quite different, or they may vanish.", "r²SCAN puts the filled 5f levels of neptunium too high and the empty ones too low, so the real gap may be much wider than r²SCAN's.", "r²SCAN can choose the wrong magnetic order, or give one to a crystal that really has none."], "caution": "The crystal's structure or ground state is in some doubt; see the notes after the results.", "structure": {"cell": {"a": 13.59, "b": 4.064, "c": 9.982, "beta": 120.72}, "sites": [["Ag", "4i", 0.407, 0, 0.6629], ["Sr", "4i", 0.1616, 0, 0.7298], ["Np", "2a", 0, 0, 0], ["S", "2d", 0, 0.5, 0.5], ["S", "4i", 0.1808, 0, 0.2871], ["S", "4i", 0.3901, 0, 0.063]], "relaxed_in": "r²SCAN", "starting_structure": "a calculated one, made by putting other elements into a structure from the Materials Project or the Crystallography Open Database and relaxing it with the learned potential PET-OMat"}, "values": {"mean_charges_e": {"Ag": 0.36, "Sr": 1.55, "Np": 2.01, "S": -1.17}, "charges_of_unlike_sites_e": {"S1": -1.25, "S2": -1.07, "S3": -1.23}, "mean_basin_volumes_Å3": {"Ag": 20.6, "Sr": 19.1, "Np": 19.1, "S": 27.7}}, "ground_state": {"method": "r²SCAN", "program": "our DFT code", "energy_above_hull_meV_per_atom": 0, "magnetic_order": "antiferromagnetic", "kind_of_order_is_decided_in_this_method": false}, "notes_on_the_results": {"notes": ["The remaining notes are on the crystal's structure and ground state.", "The magnetic order is undecided, since the lowest states are too close to rank with confidence.", "The gap depends on the order: in r²SCAN and on the same k-points, another state, with a net moment of 3.0 μB per formula unit, has a gap that is 0.08 eV narrower."]}, "run_times": {"this_property": ["Our DFT code, r²SCAN single point with Bader charges (20 atoms, 96 k-points, spin-polarised): 44 s on 16 vCPUs (AMD EPYC)."]}}